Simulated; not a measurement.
{"material": "WCoP", "space_group": "Pnma (62)", "method": "Plane-wave PAW DFT in our DFT code, on a perfect, fully ordered crystal, which may really be disordered, or stable only at another pressure or temperature. The main method, r²SCAN, relaxed it at 0 K within its space group, and searched its primitive cell for a lower electronic or magnetic state. Its Fermi surface is in r²SCAN, PBEsol, LAK (the meta-GGA of Lebeda, Aschebrock and Kümmel), HSE06 and r²SCAN with spin–orbit coupling, all from that structure and any moments, with no further search. Spin–orbit coupling is left out unless it's named. The interpolated bands were cut into sheets at a row of energies, for a thermal mean at 295 K, and Chambers's formula was summed over the electrons' semiclassical orbits on them, without magnetic breakdown. Except in any section on phonons, the scattering isn't calculated. Every state is assumed to have either the same mean free path λ or the same relaxation time, whose size then cancels from the weak-field Hall coefficient.", "definitions": "The Hall tensor R is that of E = (R B) × J, and is negative for electrons. Its mean is a third of its trace. The Hall density is 1/|eR|, from that mean, and counts the carriers only for a single round pocket. ρλ is the resistivity times an equal path, and its mean is that of the mean conductivity. The Hall mobility is the size of the mean R over the mean resistivity, so in an anisotropic metal it mixes directions. It's left out where the anisotropy is extreme, or puts it above the mobility for every choice of axes. The ballistic conductance is per area of the named plane. x lies along a, y in the plane of a and b, and z at right angles to both.", "tests": "Our tests, as shares of a Hall tensor's largest component (or of 0.5e-10 m³/C, if that is more), for assumed scattering: in the main method, finer meshes and sheets moved about 4,000 metals' tensors at 0 K by a median 0.3%, about one in 100 by over 10%, and the worst by 56%. Our own sum over the triangles stands in for the orbits where the usual sheets failed, where ρλ differs over tenfold between directions, or where the tensors at 0 and 295 K lie very far apart. In PBEsol, VASP with BoltzTraP2 repeated 131 cells of up to 8 atoms within a median 2.5% for equal paths and 5% for equal times, though a tenth were over about 20% off, and the worst 73%. The finer settings moved the mean transverse magnetoresistance at 100 T nm by a median 0.3% of itself and up to 20%, where it's over 0.001%. HSE06's k-mesh is twice as coarse as the others', and neither it nor the phonons' meshes were tested.", "lab_check": "Our Hall coefficients missed their lab check, which was fixed beforehand for equal paths. In 15 nonmagnetic compounds at room temperature, two of them silicides and none an aluminide, the main method's differed from the measured ones by a median 59%, with one sign wrong, and 5 of 14 elements' signs were wrong too. For equal times the compounds' differed by 57%, with no sign wrong. With the phonons' own scattering they differed by 39%, with no sign wrong, in the 14 that gave a value. Most of the measurements are of films or were read off figures, and three doubtful ones were left out. Other studies of three of our worst misses, which we looked for only afterwards, differ from those used by up to tenfold and lie nearer to ours, so these figures may overstate our errors up to twofold.", "series": ["Crystals in Pnma with 4 Co, 4 P and 4 X in the primitive cell: Hall coefficients"], "doubts": ["Some of these results are doubtful; see the notes after them."], "with_the_phonons'_scattering": "Its phonons weren't calculated, so its stability is unchecked too.", "Hall_coefficient_at_295_K_for_assumed_scattering_1e-10_m3_C": {"r²SCAN": {"equal_mean_free_paths": {"field along a": 1.39, "field along b": -4.54, "field along c": -0.926, "mean": -1.36}, "equal_relaxation_times": {"field along a": 4.33, "field along b": -1.92, "field along c": 2.24, "mean": 1.55}}, "PBEsol": {"equal_mean_free_paths": {"field along a": 1.42, "field along b": -2.81, "field along c": -0.982, "mean": -0.79}, "equal_relaxation_times": {"field along a": 4.07, "field along b": -1.17, "field along c": 1.22, "mean": 1.38}}, "LAK": {"equal_mean_free_paths": {"field along a": 1.57, "field along b": -6.49, "field along c": -1.05, "mean": -1.99}, "equal_relaxation_times": {"field along a": 4.83, "field along b": -2.95, "field along c": 3.19, "mean": 1.69}}, "HSE06": {"equal_mean_free_paths": {"field along a": 2.0, "field along b": -11.9, "field along c": -2.23, "mean": -4.03}, "equal_relaxation_times": {"field along a": 6.12, "field along b": -6.99, "field along c": 5.09, "mean": 1.4}}, "r²SCAN with spin–orbit coupling": {"equal_mean_free_paths": {"field along a": 2.53, "field along b": -4.37, "field along c": -1.52, "mean": -1.12}, "equal_relaxation_times": {"field along a": 5.31, "field along b": -2.65, "field along c": 1.58, "mean": 1.42}}}, "its_mean_for_equal_paths": {"sign": "All 5 methods with a value have it negative, though they share that assumption.", "range_across_methods_1e-10_m3_C": 3.24, "as_percent_of_their_mean_size": 170.0, "equal_times_give_the_opposite_sign_in": ["r²SCAN", "PBEsol", "LAK", "HSE06", "r²SCAN with spin–orbit coupling"]}, "by_band_in_r²SCAN_for_equal_paths": {"about": "The bands near the Fermi level, upwards in energy, but for those with next to no part. Two that a screw axis sticks together on a face of the zone count as one.", "bands": [{"percent_of_the_conductivity": 48.3, "part_of_the_mean_Hall_coefficient_1e-10_m3_C": 5.59}, {"percent_of_the_conductivity": 51.7, "part_of_the_mean_Hall_coefficient_1e-10_m3_C": -6.95}]}, "magnetoresistance": {"about": "The rise of the resistivity in a field, in % and to no finer than 0.001, for equal paths. It depends only on the field times the path. A mean is over fields and currents along x, y and z. These values have no lab check.", "transverse_mean": {"r²SCAN": {"100 T nm": 2.1, "1000 T nm": 49.0}, "PBEsol": {"100 T nm": 2.3, "1000 T nm": 51.0}, "LAK": {"100 T nm": 1.9, "1000 T nm": 47.0}, "HSE06": {"100 T nm": 1.7, "1000 T nm": 44.0}, "r²SCAN with spin–orbit coupling": {"100 T nm": 1.7, "1000 T nm": 49.0}}, "longitudinal_mean": {"r²SCAN": {"100 T nm": 0.86, "1000 T nm": 16.0}, "PBEsol": {"100 T nm": 1.1, "1000 T nm": 18.0}, "LAK": {"100 T nm": 0.72, "1000 T nm": 14.0}, "HSE06": {"100 T nm": 0.53, "1000 T nm": 11.0}, "r²SCAN with spin–orbit coupling": {"100 T nm": 0.5, "1000 T nm": 10.0}}, "in_r²SCAN_at_100_T_nm": {"field along x": {"current along x": 1.2, "current along y": 1.0, "current along z": 2.7}, "field along y": {"current along x": 2.2, "current along y": 0.51, "current along z": 1.6}, "field along z": {"current along x": 3.8, "current along y": 1.4, "current along z": 0.85}}}, "Fermi_surface": {"r²SCAN": {"rho_lambda_1e-16_ohm_m2": {"along a": 43.1, "along b": 14.7, "along c": 21.2, "mean": 21.7}, "mean_speed_1e5_m_s": 3.08, "ballistic_conductance_1e15_S_m2": {"(001)": 0.347, "(100)": 0.21, "(010)": 0.448, "(110)": 0.39, "(101)": 0.297, "(011)": 0.422, "(111)": 0.38}}, "PBEsol": {"rho_lambda_1e-16_ohm_m2": {"along a": 40.4, "along b": 14.7, "along c": 19.9, "mean": 20.9}, "mean_speed_1e5_m_s": 2.95, "ballistic_conductance_1e15_S_m2": {"(001)": 0.367, "(100)": 0.224, "(010)": 0.456, "(110)": 0.396, "(101)": 0.313, "(011)": 0.432, "(111)": 0.389}}, "LAK": {"rho_lambda_1e-16_ohm_m2": {"along a": 46.1, "along b": 14.8, "along c": 22.9, "mean": 22.6}, "mean_speed_1e5_m_s": 3.07, "ballistic_conductance_1e15_S_m2": {"(001)": 0.325, "(100)": 0.198, "(010)": 0.438, "(110)": 0.38, "(101)": 0.28, "(011)": 0.41, "(111)": 0.37}}, "HSE06": {"rho_lambda_1e-16_ohm_m2": {"along a": 55.3, "along b": 15.5, "along c": 26.0, "mean": 24.7}, "mean_speed_1e5_m_s": 3.88, "ballistic_conductance_1e15_S_m2": {"(001)": 0.289, "(100)": 0.168, "(010)": 0.411, "(110)": 0.358, "(101)": 0.247, "(011)": 0.382, "(111)": 0.344}}, "r²SCAN with spin–orbit coupling": {"rho_lambda_1e-16_ohm_m2": {"along a": 49.2, "along b": 15.9, "along c": 23.5, "mean": 23.8}, "mean_speed_1e5_m_s": 2.74, "ballistic_conductance_1e15_S_m2": {"(001)": 0.314, "(100)": 0.191, "(010)": 0.413, "(110)": 0.359, "(101)": 0.268, "(011)": 0.387, "(111)": 0.348}}}, "at_0_K": {"Hall_coefficient_1e-10_m3_C": {"r²SCAN": {"equal_mean_free_paths": {"field along a": 1.51, "field along b": -5.12, "field along c": -1.06, "mean": -1.56}, "equal_relaxation_times": {"field along a": 4.57, "field along b": -1.88, "field along c": 3.21, "mean": 1.97}}}, "largest_change_of_a_component_with_finer_meshes_and_sheets_in_r²SCAN": {"equal_mean_free_paths": {"1e-10_m3_C": 0.003, "percent_of_the_largest_component": 0.1}, "equal_relaxation_times": {"1e-10_m3_C": 0.006, "percent_of_the_largest_component": 0.1}}}, "copper_calculated_likewise": {"Hall_coefficient_at_295_K_1e-10_m3_C": {"with_the_phonons'_scattering": {"r²SCAN": -0.399, "PBEsol": -0.389, "RPBE": -0.477}, "equal_mean_free_paths": {"r²SCAN": -0.357, "PBEsol": -0.358, "LAK": -0.35, "HSE06": -0.375}, "equal_relaxation_times": {"r²SCAN": -0.452, "PBEsol": -0.453, "LAK": -0.444, "HSE06": -0.472}}, "transverse_magnetoresistance_at_100_T_nm_percent": {"r²SCAN": 0.027, "PBEsol": 0.027, "LAK": 0.027, "HSE06": 0.028}}, "structure_in_r²SCAN": {"conventional_cell": {"lengths_A": [5.7516, 3.7293, 6.6817], "angles_deg": [90.0, 90.0, 90.0]}, "primitive_vectors_A": [[5.7516, 0.0, 0.0], [0.0, 3.7293, 0.0], [0.0, 0.0, 6.6817]], "fractional_sites": [["W", 0.0332, 0.25, 0.1682], ["W", 0.4668, 0.75, 0.6682], ["W", 0.9668, 0.75, 0.8318], ["W", 0.5332, 0.25, 0.3318], ["Co", 0.1398, 0.25, 0.569], ["Co", 0.3602, 0.75, 0.069], ["Co", 0.8602, 0.75, 0.431], ["Co", 0.6398, 0.25, 0.931], ["P", 0.2682, 0.25, 0.8786], ["P", 0.2318, 0.75, 0.3786], ["P", 0.7318, 0.75, 0.1214], ["P", 0.7682, 0.25, 0.6214]]}, "notes_on_the_results": {"doubts": ["In HSE06 the program warned of a possible lower state, with a gap or unpaired spins, though true metals can get that warning too. None was searched for.", "The mean Hall coefficient's sign depends on the scattering: r²SCAN's for equal paths is the opposite of that for equal times, and so may be wrong.", "In r²SCAN its bands' parts of the mean Hall coefficient for equal paths nearly cancel, so unequal scattering could change even its sign.", "In r²SCAN its ρλ differs 2.9-fold between directions, so a polycrystal's Hall coefficient can lie far from this mean."]}, "run_times": ["r²SCAN relaxation of the crystal, with a search for lower electronic states, in our DFT code (12 atoms): 310 s on 32 vCPUs (AMD EPYC).", "r²SCAN Fermi sheets at 295 K, with their orbits in a magnetic field, in our DFT code (12 atoms): 420 s on 16 vCPUs (Intel Xeon).", "r²SCAN Fermi sheets at 0 K, with their orbits in a magnetic field, in our DFT code, 2 runs (12 atoms): 61 to 74 s each on 16 vCPUs (AMD EPYC, AMD EPYC 9755).", "PBEsol Fermi sheets at 295 K, with their orbits in a magnetic field, in our DFT code (12 atoms): 186 s on 16 vCPUs (AMD EPYC).", "LAK Fermi sheets at 295 K, with their orbits in a magnetic field, in our DFT code (12 atoms): 322 s on 16 vCPUs (AMD EPYC 9755).", "HSE06 Fermi sheets at 295 K, with their orbits in a magnetic field, in our DFT code (12 atoms): 233 s on 16 vCPUs (Intel Xeon).", "r²SCAN with spin–orbit coupling Fermi sheets at 295 K, with their orbits in a magnetic field, in our DFT code (12 atoms): 261 s on 16 vCPUs (Intel Xeon)."]}